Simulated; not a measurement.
{"material": "amorphous SiO₂/largely crystalline HfO₂ with an oxide layer of 50% Bi and 50% Sn, at 3.6×10¹⁴ cations/cm²", "family": "thinner and thicker dipole layers between amorphous silica and largely crystalline hafnia", "design": {"dopant": "Bi", "codopant": "Sn", "share": 50, "cations": 4}, "added_cations_1e14_per_cm2": {"Bi": 1.81, "Sn": 1.81}, "method": "Learned potentials made this structure. NEP89 quenched the two films, and PET-MAD relaxed them, and then, with every mass set to 25 u, melted the middle of the stack at 5000 K, held it at 3200 K for 4.5 ps, cooled it to 1400 K in 9 ps and then to 100 K, and relaxed it. r²SCAN at 500 eV (PAW, Γ point, dipole correction) then relaxed it for up to 12 steps, towards 0.12 eV/Å. Atoms tagged 0 stayed where the potentials put them, and those tagged 2 moved as one body. The undoped stacks' and crystalline oxides' values were calculated beforehand in the DFT code, with the same PAW files. A threshold shift is the vacuum step of a blank, which is the same stack with a layer of HfO₂, less this stack's. The blank's layer has as many cations as this one. What HSE06 adds to the blank is taken from a blank with eight. No cell was tested for whether bonds still join the silica to the hafnia.", "check_against_measurements": "At this dose the method failed its check. With La, Al and Y, mean shifts from the blank were 0.165 V off, where predicting no shift gives 0.166, though the three came out in the measured order. From the stack with no layer, which wasn't the check's zero, they were 0.05 V off. The measured values were interpolated or scaled from other doses, and the other elements and quantities are unchecked at this one. No measured shift was compared for Bi. No measured shift was compared for Sn.", "limits": "There is no silicon channel, gate metal or fixed charge, and the layer was put at the interface by hand. The potentials have no explicit long-range electrostatics. PET-MAD's energies favour large dipoles more than r²SCAN's do, so it probably exaggerates differences between layers. The slab's free faces can set its gap. The melt's height is fixed by an assumed volume for each oxide, which the added thickness mostly repeats.", "note": "This is one small glass. Its step scatters from glass to glass by 0.6 to 1.2 V, depending on the layer, so only the mean of many is a prediction. A state's shares are as the DFT code divides it among the atoms, and another division would give other shares.", "zero_of_the_shifts": "The blank only adds HfO₂ to HfO₂, which should shift nothing, yet its vacuum step lies 0.21 ± 0.05 V from that of the stack with no layer, for an unknown cause. So the zero of these shifts is unsure by about that much, and those from the blank were mostly more negative than the measured ones. This layer's mean shift is negative from the blank and positive from the stack with no layer, so the calculation doesn't show which way it moves a threshold.", "threshold_shift_of_all_cells_V": {"mean": -0.192, "standard_error": 0.061, "cells": 123, "mean_from_the_stack_with_no_layer": 0.01}, "r2SCAN": {"vacuum_step_hafnia_less_silica_eV": -1.74, "slab_gap_eV": 3.524, "highest_filled_state_shares": {"Si": 0.02, "O": 0.95, "Hf": 0.01, "Bi": 0.01, "Sn": 0.01}, "lowest_empty_state_shares": {"Si": 0.02, "O": 0.42, "Hf": 0.08, "Bi": 0.47, "Sn": 0.01}, "threshold_shift_V": 0.196, "largest_force_left_eV_per_angstrom": 0.078, "dopants": {"Bi": {"effective_coordination_number": 2.83, "oxygen_bond_angstrom": 2.095, "share_of_its_oxygens_on_Si": 0.67, "share_of_its_oxygens_on_Hf": 0.33}, "Sn": {"effective_coordination_number": 4.57, "oxygen_bond_angstrom": 1.991, "share_of_its_oxygens_on_Si": 0.6, "share_of_its_oxygens_on_Hf": 0.4}}, "Si_O_Si_bridges": 41, "oxygens_on_one_Si": 14, "O_O_bonds": 0}, "structure_from_the_learned_potentials": {"cell_angstrom": [10.5, 10.5, 28.0], "elements": "Si O Si Si Si O O O O Si O O Si O O O O O Si O O Si O O Si Si O Si O Si O O O O Si O O Si O Si O O O Si Si O Si Si Si O Si O O O Si O O O O O O O O Si O O O O O Si O O O Hf Hf Hf Hf Hf Hf O Hf O Hf O O O O O Hf Hf O O O O Hf O O O Hf O O O O O Hf O O O O Hf Hf Hf Hf O O O O O O O O Hf O Hf O O O Hf O O O O Hf O O O O Hf O Hf O O Hf O O O Bi O Sn Sn O O O Bi O", "tags": "11110110001110111110001100100110001001000111100100111100011001000011011112122121111121212221122221111212121121221211221111211221112211222222122211111111111", "positions_angstrom": [[8.617, 8.745, 11.916], [3.43, 3.619, 17.074], [7.127, 8.068, 14.456], [2.367, 7.418, 9.563], [8.864, 7.868, 6.398], [8.805, 10.294, 12.285], [1.582, 6.513, 10.705], [5.533, 2.681, 6.736], [7.373, 4.471, 6.096], [2.384, 2.802, 8.951], [4.31, 6.085, 12.868], [9.258, 3.963, 10.297], [5.424, 6.003, 11.618], [10.433, 10.126, 8.627], [4.888, 10.139, 10.615], [9.163, 1.41, 9.859], [8.009, 8.526, 10.41], [3.365, 1.752, 9.749], [8.345, 7.314, 9.402], [9.747, 3.645, 5.447], [7.304, 3.575, 8.54], [9.928, 2.061, 5.827], [6.812, 5.586, 12.323], [10.125, 8.08, 11.972], [4.35, 5.27, 8.856], [6.373, 3.944, 7.246], [2.91, 8.653, 10.442], [0.784, 9.171, 7.614], [3.167, 4.187, 8.736], [0.046, 6.669, 11.242], [3.321, 1.116, 16.998], [6.188, 0.344, 5.717], [8.029, 0.079, 7.562], [1.421, 7.861, 8.3], [10.092, 2.573, 10.544], [2.064, 2.247, 7.488], [4.922, 0.519, 8.07], [6.22, 2.214, 11.906], [10.311, 8.581, 6.478], [8.949, 4.845, 6.228], [3.718, 6.763, 8.935], [5.372, 7.53, 11.0], [7.567, 8.012, 12.893], [8.446, 4.583, 9.061], [4.773, 0.94, 9.659], [1.906, 10.106, 6.931], [2.13, 1.106, 6.355], [3.349, 10.482, 15.737], [5.07, 1.144, 6.57], [5.334, 5.141, 7.587], [4.112, 7.413, 13.844], [8.278, 7.311, 15.288], [5.933, 1.875, 10.332], [9.82, 6.778, 9.787], [7.746, 10.481, 5.957], [3.649, 1.097, 5.771], [9.071, 6.394, 5.723], [5.018, 5.053, 10.349], [6.234, 0.92, 12.862], [9.815, 1.931, 7.456], [0.899, 1.515, 5.356], [4.067, 8.727, 12.848], [9.45, 4.824, 7.786], [9.256, 0.728, 8.395], [8.181, 7.773, 7.883], [7.981, 8.925, 5.517], [10.045, 5.517, 12.263], [10.332, 2.328, 12.13], [8.751, 1.072, 5.24], [4.333, 8.766, 11.234], [7.563, 5.891, 9.509], [1.024, 2.838, 9.823], [1.87, 9.207, 18.263], [6.997, 9.224, 22.331], [5.278, 7.651, 17.37], [8.747, 6.639, 21.232], [5.245, 1.388, 21.23], [3.474, 5.185, 18.606], [5.245, 6.637, 21.234], [7.631, 2.95, 12.147], [6.899, 5.111, 18.599], [6.538, 0.897, 16.904], [8.975, 2.951, 16.293], [0.044, 3.93, 17.155], [1.744, 0.018, 22.701], [7.411, 3.432, 17.49], [0.0, 5.231, 20.753], [1.819, 6.438, 19.195], [10.496, 9.226, 22.332], [1.745, 6.638, 21.237], [10.493, 10.48, 20.748], [8.702, 1.044, 19.028], [0.018, 1.456, 16.983], [3.494, 10.475, 20.746], [10.496, 3.974, 22.334], [6.997, 2.501, 20.942], [1.744, 2.824, 22.758], [5.235, 6.44, 19.124], [8.916, 7.74, 17.14], [2.823, 7.357, 14.791], [6.558, 6.128, 17.019], [8.747, 8.075, 22.759], [1.916, 9.918, 15.375], [5.245, 0.016, 22.703], [7.086, 10.224, 18.6], [10.497, 7.756, 20.942], [8.877, 9.054, 18.819], [4.031, 9.263, 16.6], [8.744, 0.017, 22.707], [3.548, 10.238, 18.682], [8.747, 1.388, 21.232], [3.496, 9.224, 22.33], [10.397, 10.384, 18.419], [1.746, 8.078, 22.76], [5.169, 1.21, 19.045], [3.41, 6.713, 17.251], [6.998, 10.474, 20.746], [3.495, 7.75, 20.945], [5.18, 9.106, 18.895], [8.79, 6.134, 18.831], [1.768, 3.965, 18.993], [5.301, 2.521, 17.445], [10.496, 2.508, 20.939], [1.67, 2.561, 17.614], [10.298, 9.131, 16.727], [6.997, 7.751, 20.943], [8.743, 5.266, 22.704], [1.814, 8.075, 16.492], [8.528, 1.512, 14.867], [7.137, 9.6, 14.858], [5.246, 2.824, 22.756], [3.492, 5.223, 20.75], [0.251, 5.384, 18.596], [5.224, 3.955, 18.826], [6.994, 5.225, 20.748], [3.495, 2.501, 20.943], [5.244, 5.265, 22.706], [3.495, 3.972, 22.334], [8.748, 2.825, 22.76], [1.743, 1.39, 21.228], [1.724, 1.172, 19.083], [5.246, 8.075, 22.757], [6.996, 3.972, 22.332], [1.746, 5.267, 22.713], [5.551, 7.524, 14.748], [4.232, 0.725, 14.602], [10.073, 0.758, 13.544], [4.936, 3.124, 12.427], [6.529, 0.904, 14.808], [8.413, 4.586, 12.87], [8.85, 4.169, 14.748], [5.642, 2.785, 15.327], [0.317, 6.696, 17.029], [3.919, 2.94, 14.149], [7.044, 8.673, 17.281]]}, "structure_after_r2SCAN": {"cell_angstrom": [10.5, 10.5, 28.0], "elements": "Si O Si Si Si O O O O Si O O Si O O O O O Si O O Si O O Si Si O Si O Si O O O O Si O O Si O Si O O O Si Si O Si Si Si O Si O O O Si O O O O O O O O Si O O O O O Si O O O Hf Hf Hf Hf Hf Hf O Hf O Hf O O O O O Hf Hf O O O O Hf O O O Hf O O O O O Hf O O O O Hf Hf Hf Hf O O O O O O O O Hf O Hf O O O Hf O O O O Hf O O O O Hf O Hf O O Hf O O O Bi O Sn Sn O O O Bi O", "tags": "11110110001110111110001100100110001001000111100100111100011001000011011112122121111121212221122221111212121121221211221111211221112211222222122211111111111", "positions_angstrom": [[8.602, 8.889, 11.837], [3.394, 4.061, 16.733], [7.004, 8.338, 14.27], [2.402, 7.486, 9.54], [8.864, 7.868, 6.398], [8.827, 10.417, 12.238], [1.637, 6.69, 10.772], [5.533, 2.681, 6.736], [7.373, 4.471, 6.096], [2.384, 2.802, 8.951], [4.29, 6.209, 12.79], [9.303, 4.008, 10.272], [5.443, 6.108, 11.558], [10.433, 10.126, 8.627], [5.018, 10.236, 10.567], [9.164, 1.436, 9.849], [8.06, 8.628, 10.319], [3.347, 1.743, 9.745], [8.387, 7.35, 9.399], [9.747, 3.645, 5.447], [7.304, 3.575, 8.54], [9.928, 2.061, 5.827], [6.807, 5.746, 12.328], [10.078, 8.169, 11.986], [4.35, 5.27, 8.856], [6.373, 3.944, 7.246], [2.99, 8.805, 10.257], [0.784, 9.171, 7.614], [3.167, 4.187, 8.736], [0.076, 6.79, 11.247], [3.209, 1.526, 16.627], [6.188, 0.344, 5.717], [8.029, 0.079, 7.562], [1.421, 7.861, 8.3], [10.095, 2.6, 10.535], [2.064, 2.247, 7.488], [4.922, 0.519, 8.07], [6.199, 2.406, 11.712], [10.311, 8.581, 6.478], [8.949, 4.845, 6.228], [3.718, 6.763, 8.935], [5.379, 7.61, 10.902], [7.424, 8.236, 12.721], [8.447, 4.591, 9.054], [4.789, 1.008, 9.614], [1.906, 10.106, 6.931], [2.13, 1.106, 6.355], [3.274, 10.88, 15.386], [5.07, 1.144, 6.57], [5.334, 5.141, 7.587], [4.038, 7.593, 13.682], [8.204, 7.635, 15.083], [5.923, 2.034, 10.154], [9.874, 6.856, 9.785], [7.746, 10.481, 5.957], [3.649, 1.097, 5.771], [9.071, 6.394, 5.723], [5.068, 5.117, 10.319], [6.233, 1.093, 12.63], [9.815, 1.931, 7.456], [0.899, 1.515, 5.356], [4.04, 8.883, 12.686], [9.45, 4.824, 7.786], [9.256, 0.728, 8.395], [8.181, 7.773, 7.883], [7.981, 8.925, 5.517], [10.096, 5.602, 12.235], [10.312, 2.415, 12.129], [8.751, 1.072, 5.24], [4.382, 8.879, 11.099], [7.619, 5.919, 9.545], [1.031, 2.851, 9.821], [1.816, 9.672, 17.931], [6.944, 9.74, 21.978], [5.223, 8.079, 17.036], [8.694, 7.156, 20.879], [5.192, 1.904, 20.877], [3.423, 5.643, 18.277], [5.192, 7.153, 20.88], [7.601, 3.138, 11.982], [6.825, 5.547, 18.273], [6.448, 1.274, 16.63], [8.875, 3.133, 16.185], [-0.119, 4.247, 17.004], [1.691, 0.534, 22.348], [7.285, 3.814, 17.269], [-0.053, 5.747, 20.4], [1.745, 6.914, 18.848], [10.443, 9.742, 21.979], [1.692, 7.154, 20.884], [10.439, 10.996, 20.395], [8.676, 1.558, 18.562], [0.08, 1.807, 16.565], [3.441, 10.991, 20.393], [10.443, 4.49, 21.981], [6.944, 3.017, 20.589], [1.69, 3.34, 22.404], [5.188, 6.921, 18.796], [8.903, 8.161, 16.866], [2.69, 7.59, 14.533], [6.397, 6.467, 16.674], [8.694, 8.591, 22.406], [1.876, 10.236, 14.996], [5.192, 0.532, 22.35], [7.057, 10.639, 18.286], [10.444, 8.272, 20.589], [8.883, 9.536, 18.516], [3.987, 9.692, 16.26], [8.691, 0.533, 22.354], [3.512, 10.709, 18.334], [8.694, 1.904, 20.878], [3.443, 9.74, 21.977], [10.408, 10.815, 18.059], [1.692, 8.594, 22.407], [5.064, 1.7, 18.719], [3.353, 7.174, 16.952], [6.945, 10.99, 20.393], [3.442, 8.266, 20.592], [5.128, 9.586, 18.56], [8.725, 6.605, 18.488], [1.747, 4.439, 18.65], [5.269, 2.992, 17.146], [10.442, 3.024, 20.586], [1.63, 3.021, 17.274], [10.253, 9.549, 16.373], [6.944, 8.267, 20.59], [8.69, 5.782, 22.35], [1.762, 8.452, 16.182], [8.447, 1.708, 14.736], [6.928, 9.86, 14.682], [5.193, 3.34, 22.403], [3.439, 5.739, 20.397], [0.188, 5.812, 18.278], [5.136, 4.423, 18.541], [6.94, 5.741, 20.395], [3.442, 3.017, 20.59], [5.191, 5.782, 22.353], [3.441, 4.489, 21.98], [8.694, 3.341, 22.406], [1.69, 1.906, 20.875], [1.67, 1.657, 18.741], [5.193, 8.591, 22.404], [6.943, 4.488, 21.978], [1.692, 5.783, 22.36], [5.438, 7.773, 14.61], [4.123, 1.152, 14.254], [10.063, 0.854, 13.564], [4.92, 3.32, 12.196], [6.444, 1.206, 14.557], [8.423, 4.714, 12.764], [8.793, 4.347, 14.65], [5.618, 3.147, 15.044], [0.266, 7.081, 16.689], [3.881, 3.385, 13.902], [7.028, 9.023, 17.074]]}, "run_times": ["melt and quench of 2 cells with the learned potential PET-MAD, 64 runs (155 atoms): 1,879 to 5,284 s each on 4 vCPUs (AMD EPYC, Intel Xeon).", "r²SCAN relaxation, 128 runs (155 atoms): 81 to 1,087 s each on 16 vCPUs (AMD EPYC, Intel Xeon).", "HSE06 single point, 4 runs (155 atoms): 502 to 830 s each on 16 vCPUs (AMD EPYC, Intel Xeon)."]}